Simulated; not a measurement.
{"formula": "Cu3SbSe4", "space_group": "P-43m", "property": "optical response and colour of a metal", "method": {"name": "r²SCAN", "program": "dft", "known_error": "In our tests on 21 metals, its reflectance near 633 nm missed the measured one by 4 percentage points in the median, but by 19 to 28 in copper, TiN and AuAl₂, and in an earlier test by 38 in VN."}, "notes": ["The spectrum is that of independent particles, without local fields or spin–orbit coupling. The free electrons' damping isn't calculated, but taken as 0.1 eV. The transitions between bands are smeared by 0.1 eV, and their lifetimes, which would smooth peaks and dips, are left out.", "A reflectance is a flat surface's at normal incidence, and the colour is that of its mirror reflection in daylight. They and ε are means over polarisations. The film is free-standing and has that mean ε, and the sunlight is AM1.5G. The sphere is far smaller than the wavelength, and a value for a range is a mean over photon energy.", "r²SCAN puts the filled d bands of Cu too high, so any transitions from them begin too low, in a true metal by some tenths of an eV.", "The lowest plasmon is taken as the first energy at which ε₁ rises through zero with an ε₂ under 2, or under 5 if that zero is sharp. The strongest peak of energy loss can lie far higher. Over 8 eV ε₁ often grazes zero, so the plasmon can be many eV wide, and another zero could have counted. Its energy hasn't been tested against measurement.", "The remaining notes are on the crystal's structure and ground state.", "r²SCAN puts Cu's and Ag's filled d levels too high, so such a compound's gap is typically 0.6 to 1.1 eV too narrow, and can close."], "values": {"unscreened_plasma_energy_of_free_electrons_eV": 2.38, "lowest_plasmon_eV": 16.54, "interband_onset_eV": null, "reflectance_percent": {"450 nm": 33, "550 nm": 26, "633 nm": 29, "650 nm": 30}, "permittivity_at_633_nm": {"ε1": 6.1, "ε2": 6.8}, "interband_ε2": {"0.5 eV": 19, "0.75 eV": 16, "1 eV": 7.5, "1.25 eV": 4.7, "1.5 eV": 5.1, "2 eV": 6.7, "3 eV": 8.2, "5 eV": 7.9}, "colour_CIELAB": {"L*": 60, "a*": 5, "b*": -7, "C*": 8}, "sunlight_absorbed_by_an_opaque_piece_percent": 67, "daylight_through_a_10_nm_film_percent": 54, "absorption_of_a_small_sphere_in_water_um2_per_um3": {"400 to 700 nm": 13, "700 to 1350 nm": 9.4}, "mean_interband_ε2_from_800_to_2500_nm": 9.3}, "structure": {"cell": {"a": 5.658}, "sites": [["Cu", "3c", 0, 0.5, 0.5], ["Sb", "1a", 0, 0, 0], ["Se", "4e", 0.2671, 0.2671, 0.2671]], "relaxed_in": "r²SCAN", "starting_structure": "a guess, made by putting other elements into a known structure and scaling its cell"}, "ground_state": {"method": "r²SCAN", "program": "dft", "energy_above_hull_meV_per_atom": 0, "magnetic_order": "none"}, "notes_on_the_results": {"notes": ["The DFT code found the electrons' ground state again for the spectrum, with its own PAW datasets, at the structure that an earlier build had relaxed. The spectrum's ε₁ includes, at each photon energy, the part from the empty bands above those that are summed, and from the atoms' cores where their datasets allow that.", "The mean ε₁ first rises through zero at 1.08 eV, but with an ε₂ of 6.5 that is too damped to count as a plasmon. The lowest zero that is sharp, or has little loss, is the plasmon at 16.54 eV.", "Up to 8 eV, the mean ε₂ of the transitions between bands has local peaks of 8.8 at 2.9 eV, 7.9 at 5.0 eV and 8.1 at 6.3 eV. It is already over 1 at 0.3 eV, the lowest energy that is looked at, so no onset is given. A clear window, in which it stays under 1 just above the plasmon, is looked for only where the plasmon lies under 5 eV.", "Between 0.5 and 5 eV, a small sphere of it in water absorbs with its most prominent peak at 3.24 eV, where its cross-section for each volume is 27 μm² per μm³ and ε is 3.0 + 6.5i. By 5 eV that cross-section has risen further, to 37. The sphere's plasmon needs ε₁ near −3.5 and a small ε₂.", "ε₁ only grazes zero at the plasmon of 16.54 eV, so a small change in ε₁ would remove that crossing. At energies just above the plasmon it stays under 0.01, and it turns negative again at 16.66 eV. Its widest positive stretch after that is from 17.31 eV to the spectrum's end, at 20.41 eV."]}, "run_times": {"this_property": ["r²SCAN single point with independent-particle optics (8 atoms, 500 k-points, 53 empty bands, k·p interpolation between the k-points): 19 s on 16 vCPUs (Intel Xeon)."]}}